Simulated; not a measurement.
{"formula": "Ag2OsBr6", "space_group": "R-3", "property": "relaxed structure and formation energy", "method": {"name": "r²SCAN+rVV10", "program": "dft", "known_error": "On layered crystals in our tests, it missed measured formation enthalpies by 0.08 eV per atom and volumes by 1.9% on average. Its competing phases and elements may have used any of our builds. Put on one zero, their energies agreed within 0.13 meV per atom in nine of ten, but about one magnetic run in fifty ended in another state."}, "notes": ["A learned potential took the relaxation's first steps, and DFT finished it. No distortion of lower symmetry was looked for, except any that an order of spins or orbitals brings, so the crystal may be unstable against one.", "The values with spin–orbit coupling rest on a further run, with no atom moved and the spins started along c. All the others leave it out.", "The hull is built from a list of measured and predicted phases of these elements, in the same method. Most of those were relaxed by a learned potential and then loosely by DFT, which in a few left the potential's cell as it was.", "In our tests the cohesive energies of 22 transition metals missed by 0.4 eV per atom on average, and a compound carries its elements' errors in proportion.", "The formation energy is relative to fcc Ag, hcp Os and solid Br₂.", "Our list of phases has no other structure of this formula, so none was compared.", "Its gap is called direct or indirect in the zone of the magnetic cell, which is twice as large as the crystal's primitive cell and folds its bands.", "Without a U, the gap in r²SCAN+rVV10 of a compound with moments on an open d shell can be several times too narrow.", "The magnetic orders were compared without spin–orbit coupling, which is strong on Os, and can change which is lowest.", "r²SCAN+rVV10 can choose the wrong magnetic order, or give one to a crystal that really has none."], "caution": "Some of these results are doubtful; see the notes after them.", "structure": {"cell": {"a": 6.862, "c": 17.364}, "sites": [["Ag", "6c", 0, 0, 0.3075], ["Os", "3a", 0, 0, 0], ["Br", "18f", 0.0307, 0.3104, 0.0829]], "relaxed_in": "r²SCAN+rVV10", "before_relaxation": {"source": "a calculated one, made by putting other elements into a structure from the Materials Project or the Crystallography Open Database and relaxing it with the learned potential PET-OMat", "space_group": "R-3", "cell": {"a": 7.052, "c": 18.746}, "sites": [["Ag", "6c", 0, 0, 0.3324], ["Os", "3a", 0, 0, 0], ["Br", "18f", 0.0036, 0.2934, 0.0762]]}}, "values": {"formation_energy_eV_per_atom": -0.312, "energy_above_hull_meV_per_atom": 2, "cohesive_energy_eV_per_atom": 2.96, "band_gap_eV": 0.23, "gap_is_direct": true, "least_direct_gap_eV": 0.23, "density_g_per_cm3": 6.23, "volume_Å3_per_atom": 26.23, "magnetic_order": "antiferromagnetic", "kind_of_order_is_decided_in_this_method": true, "net_moment_μB_per_formula_unit": 0.0, "formation_energy_with_spin_orbit_eV_per_atom": -0.318, "band_gap_with_spin_orbit_eV": 0.22, "dimensions_of_bonding": 2, "is_polar": false, "nearest_neighbours_Å": {"Os–Br": 2.49, "Ag–Br": 2.76}, "neighbours": {"Ag": "6 Br (3 at 2.76 and 3 at 2.96 Å) [AgBr₆ octahedron, angles 76 to 108°]", "Os": "6 Br at 2.49 Å [OsBr₆ octahedron]", "Br": "1 Os at 2.49 Å and 2 Ag at 2.76 and 2.96 Å"}, "shortest_distances_of_other_pairs_Å": {"Ag–Os": 3.99}, "lowest_mixture_of_other_formulas": [{"formula": "OsBr4", "space_group": "Cmmm", "share_of_atoms": 0.556, "formation_energy_eV_per_atom": -0.218, "structure_is_by_analogy": true}, {"formula": "AgBr", "space_group": "Fm-3m", "share_of_atoms": 0.444, "formation_energy_eV_per_atom": -0.436, "structure_is_from": "the Materials Project"}], "energy_above_that_mixture_meV_per_atom": 2}, "notes_on_the_results": {"notes": ["The crystal's relaxation moved far from the starting structure.", "Through its 6 Br, Ag shares edges with 3 Ag and 3 Os. Through its 6 Br, Os shares edges with 6 Ag.", "The strongest bonds, judged by their lengths, form layers, and the shortest contact between those is Br–Br at 3.70 Å.", "In its magnetic order, a distortion strains the crystal by up to 0.5% and shifts atoms by up to 0.04 Å, which is averaged out in the structure that is given.", "Spin–orbit coupling changes the gap by at most a third, and on average narrows the direct gaps by under a third of the least one, so the bands are taken not to be inverted by it."]}, "run_times": {"relaxation_and_ground_state": ["r²SCAN+rVV10 single point, 4 runs (spin-polarised): from 6 s (9 atoms, 98 k-points, light settings) to 60 s (9 atoms, 50 k-points) on 4 vCPUs, summing to 2.0 min.", "r²SCAN+rVV10 relaxation, 5 runs (spin-polarised): from 19 s (9 atoms, 162 k-points, 7 steps) to 40 s (18 atoms, 216 k-points, 2 steps) on 16 vCPUs, summing to 2.3 min.", "r²SCAN+rVV10 single point, 4 runs (9 atoms, light settings): from 14 s (5×5×5 k-mesh) to 30 s (100 k-points, spin-polarised) on 4 vCPUs (Intel Xeon), summing to 85 s.", "r²SCAN+rVV10 single point, 14 runs (spin-polarised, light settings): from 5 s to 26 s (both of those: 18 atoms, 64 k-points) on 16 vCPUs, summing to 2.5 min.", "r²SCAN+rVV10 single point with band energies, 3 runs (18 atoms, spin-polarised): from 17 s (24 k-points, bands at 15 k-points) to 90 s (216 k-points, bands at 156 k-points) on 16 vCPUs (AMD EPYC), summing to 3.1 min.", "r²SCAN+rVV10+SOC single point with band energies, 2 runs (18 atoms, 24 k-points): 3.1 min (bands at 15 k-points) and 23 min (with a search for the band edges over many further k-points) on 16 vCPUs (AMD EPYC).", "Together these used 9.4 vCPU-hours."]}}